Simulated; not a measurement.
{"formula": "Ta6RuGa", "space_group": "Pm-3", "property": "Bader charges", "method": {"name": "r²SCAN, with Bader's analysis of the density", "program": "our DFT code", "known_error": "In our tests on over 100 crystals, our DFT code's and VASP's mean charges of an element differed by 0.01 e in the median, and by about 0.3 e at most, in perchlorates, where our DFT code's match a calculation with all the electrons."}, "notes": ["A Bader charge is not an oxidation state: in a salt it's usually smaller, and in an alloy it also counts how the atoms share the space.", "Our own script averages the atoms' charges, and gives any maximum of the density on a bond between two like atoms of a non-metal or metalloid to those atoms.", "Electrons between the atoms, as in an electride, count as an atom's unless the density has a maximum there.", "The values leave out spin–orbit coupling."], "values": {"mean_charges_e": {"Ta": 0.43, "Ru": -1.72, "Ga": -0.87}, "mean_basin_volumes_Å3": {"Ta": 16.4, "Ru": 20.6, "Ga": 17.0}}, "structure": {"cell": {"a": 5.144}, "sites": [["Ta", "6f", 0.2467, 0, 0.5], ["Ru", "1a", 0, 0, 0], ["Ga", "1b", 0.5, 0.5, 0.5]], "relaxed_in": "r²SCAN", "starting_structure": "a calculated one from the Alexandria database"}, "ground_state": {"method": "r²SCAN", "program": "our DFT code", "energy_above_hull_meV_per_atom": 43, "magnetic_order": "none"}, "run_times": {"this_property": ["Our DFT code, r²SCAN single point with Bader charges (8 atoms, 686 k-points): 44 s on 4 vCPUs (Intel Xeon)."]}}